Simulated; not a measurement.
{"formula": "CsKLi2Se2", "space_group": "P4mm", "property": "refractive index and optical absorption", "method": {"name": "r²SCAN+rVV10 by independent particles, moved to HSE06's gap, without excitons, local fields, phonons or spin–orbit coupling", "program": "dft", "known_error": "In our tests on 54 crystals with direct gaps over 1.2 eV, it missed the refractive index measured below the gap by 3% on average, while Abbe numbers were about a quarter too high, and absorption near the edge was often only half the measured."}, "notes": ["The onsets share the error of HSE06's gap. In our tests on 150 semiconductors to which it gave 1 to 4 eV, HSE06 missed the measured gap by 0.3 eV on average, and was up to about 1 eV too narrow in ionic ones.", "The remaining notes are on the crystal's structure and ground state.", "The gap in r²SCAN+rVV10 is typically 20 to 30% too narrow, by our tests."], "caution": "Some of these results are doubtful; see the notes after them.", "structure": {"cell": {"a": 4.542, "c": 7.788}, "sites": [["Cs", "1a", 0, 0, 0], ["K", "1b", 0.5, 0.5, 0.3352], ["Li", "2c", 0.5, 0, 0.6432], ["Se", "1a", 0, 0, 0.4619], ["Se", "1b", 0.5, 0.5, 0.8102]], "relaxed_in": "r²SCAN+rVV10", "starting_structure": "a calculated one from the Open Quantum Materials Database"}, "values": {"refractive_index_at_long_wavelengths": 2.01, "electronic_permittivity": 4.05, "refractive_index_at_589_nm": 2.1, "refractive_index_at_589_nm_by_polarisation": {"across c": 2.09, "along c": 2.12}, "birefringence_at_long_wavelengths": 0.022, "birefringence_at_589_nm": 0.029, "abbe_number": 15, "onset_of_direct_absorption_at_1_per_μm_eV": 3.32, "onset_above_band_gap_eV": 0.12, "onset_of_direct_absorption_at_10_per_μm_eV": 3.9, "direct_absorption_at_589_nm_per_μm": 0, "efficiency_of_an_ideal_solar_cell_0.5_μm_thick_by_direct_absorption_percent": 2.0}, "ground_state": {"method": "r²SCAN+rVV10", "program": "dft", "energy_above_hull_meV_per_atom": 19, "magnetic_order": "none"}, "notes_on_the_results": {"notes": ["Every transition is moved up by 0.41 eV, which makes the least direct gap 3.29 eV, as in HSE06. The band gap in HSE06 is 3.20 eV, and without phonons nothing is absorbed between the two.", "The transition across r²SCAN+rVV10's least direct gap, at Γ, is allowed: its Kane energy 2|p|²/m is 3.87 eV, as a mean over polarisations (5.8 across c and 0.00 along c). That is summed over the 2 transitions within about 0.03 eV of the lowest.", "Some polarisation reaches 1 per μm at 3.30 eV, and at 3.56 eV all of them do, a spread of 0.25 eV. By axis, it is first reached at 3.30 eV across c and 3.56 eV along c.", "Up to 10 eV, the mean ε₂, smoothed by 0.1 eV, has peaks of 4.8 at 4.9 eV and 8.3 at 6.4 eV.", "Sunlight (AM1.5G) offers 1.1 mA/cm² above the band gap of 3.20 eV, of which a film 500 nm thick on a mirror, with no reflection at its front, absorbs 0.7 by direct transitions. With only the radiative loss of a perfect absorber with that gap, a film's efficiency would be 2.0%.", "Spin–orbit coupling, which is left out, narrows the least direct gap by 0.14 eV, and may move the onsets by as much."]}, "run_times": {"this_property": ["HSE06 single point with band energies (6 atoms, 75 k-points, bands at 3 k-points): 16 s on 16 vCPUs (Intel Xeon).", "r²SCAN+rVV10 single point with independent-particle optics (6 atoms, 100 k-points, 50-point k-mesh for the optics, 58 bands, k·p interpolation between the k-points): 31 s on 4 vCPUs (Intel Xeon).", "r²SCAN+rVV10 single point with independent-particle optics (6 atoms, 100 k-points, 1 k-point for the optics, 14 empty bands): 19 s on 4 vCPUs (Intel Xeon).", "Together these used 7.6 vCPU-minutes."]}}